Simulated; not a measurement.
{"formula": "C13H16AgBrN2", "space_group": "P-1", "property": "effective masses", "method": {"name": "r²SCAN+rVV10 without spin–orbit coupling or phonons, as the bare bands' conductivity masses, averaged over each edge's carriers at 300 K", "program": "The DFT code and BoltzTraP2 26.3.1"}, "notes": ["A carrier's mass is the harmonic mean over directions.", "The distance to the next band is the least at one k-point, among the states within 0.1 eV of the edge.", "A density-of-states mass gives the effective density of states at 300 K, and can lie under the conductivity mass where a band isn't parabolic.", "Coordinates of k are in the reciprocal axes of the conventional cell.", "The remaining notes are on the crystal's structure and ground state.", "r²SCAN+rVV10 puts Cu's and Ag's filled d levels too high, so such a compound's gap is typically 0.6 to 1.1 eV too narrow, and can close."], "structure": {"cell": {"a": 8.039, "b": 9.325, "c": 10.105, "alpha": 84.2, "beta": 72.64, "gamma": 67.39}, "sites": [["Ag", "2i", 0.2432, 0.0962, 0.105], ["C", "2i", 0.0008, 0.2859, 0.1916], ["C", "2i", 0.0083, 0.1288, 0.6463], ["C", "2i", 0.0157, 0.2687, 0.434], ["C", "2i", 0.0774, 0.803, 0.4577], ["C", "2i", 0.1103, 0.6267, 0.018], ["C", "2i", 0.183, 0.1275, 0.6427], ["C", "2i", 0.1877, 0.2769, 0.4298], ["C", "2i", 0.238, 0.5368, 0.6553], ["C", "2i", 0.2644, 0.8075, 0.4503], ["C", "2i", 0.2736, 0.5084, 0.7802], ["C", "2i", 0.2772, 0.0456, 0.7513], ["C", "2i", 0.2699, 0.2024, 0.5339], ["C", "2i", 0.2777, 0.3678, 0.3215], ["N", "2i", 0.0696, 0.6622, 0.6743], ["N", "2i", 0.1258, 0.6173, 0.8717], ["H", "2i", -0.0378, 0.6754, 0.0754], ["H", "2i", 0.0627, 0.9279, 0.2694], ["H", "2i", 0.1751, 0.51, 0.0543], ["H", "2i", 0.1817, 0.6996, 0.0336], ["H", "2i", 0.1794, 0.4875, 0.3183], ["H", "2i", 0.1805, 1.0145, 0.8396], ["H", "2i", 0.2791, 0.8134, 0.5533], ["H", "2i", 0.3137, 0.4793, 0.5562], ["H", "2i", 0.2829, 0.9078, 0.3916], ["H", "2i", 0.3359, 0.1161, 0.7892], ["H", "2i", 0.3786, 0.7037, 0.3968], ["H", "2i", 0.3245, 0.3173, 0.2176], ["H", "2i", 0.3862, 0.4197, 0.8133], ["H", "2i", 0.4013, 0.3713, 0.3431], ["H", "2i", 0.405, 0.2043, 0.5311], ["H", "2i", 0.3955, 0.938, 0.7101], ["Br", "2i", 0.4458, 0.8125, 0.0447]], "relaxed_in": "r²SCAN+rVV10", "starting_structure": "a measured one from the Crystallography Open Database"}, "values": {"electron_mass_mₑ": 9.0, "electron_masses_by_direction_mₑ": {"at 15° from [1−10]": 5.3, "at 13° from [10−1]": 12, "at 14° from [111]": 17}, "electron_density_of_states_mass_mₑ": 10, "effective_density_of_conduction_states_at_300_K_per_cm3": 8.1e+20, "conduction_bottom_at": "zone-boundary point k = (0, 0, 0.5)", "distance_to_the_next_conduction_band_eV": 0.01, "hole_mass_mₑ": 12, "hole_masses_by_direction_mₑ": {"at 6° from a": 6.8, "at 4° from the normal to the ac plane": 14, "at 5° from the normal to the ab plane": 44}, "hole_density_of_states_mass_mₑ": 7.3, "effective_density_of_valence_states_at_300_K_per_cm3": 5e+20, "valence_top_at": "zone-boundary point k = (0.5, 0, 0.5)", "distance_to_the_next_valence_band_eV": 0.44}, "ground_state": {"method": "r²SCAN+rVV10", "program": "dft", "energy_above_hull_meV_per_atom": 172, "magnetic_order": "none"}, "notes_on_the_results": {"on_the_method": {"known_error": "We have no test on crystals of molecules or on bands as narrow as its electrons' and holes', whose masses depend strongly on the functional, and whose real carriers often hop as small polarons."}}, "run_times": {"this_property": ["r²SCAN+rVV10 single point with band energies, 5 runs (66 atoms, 18 k-points): from 18 s (bands at 42 k-points) to 2.1 min (bands at 320 k-points) on 16 vCPUs, summing to 4.9 min.", "BoltzTraP2, band interpolation and Boltzmann transport (66 atoms, 6 bands, 568 irreducible k-points): 5 s on 4 vCPUs (Intel Xeon).", "Together these used 79 vCPU-minutes."]}}